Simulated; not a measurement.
{"formula": "Sr2IrPt3Si4", "space_group": "P-4m2", "property": "Bader charges", "method": {"name": "r²SCAN, with Bader's analysis of the density", "program": "our DFT code", "known_error": "In our tests on over 100 crystals, our DFT code's and VASP's mean charges of an element differed by 0.01 e in the median, and by about 0.3 e at most, in perchlorates, where our DFT code's match a calculation with all the electrons."}, "notes": ["Sites are numbered by element in the order of the structure's list, and are given only where an element's atoms differ by 0.05 e or more.", "A Bader charge is not an oxidation state: in a salt it's usually smaller, and in an alloy it also counts how the atoms share the space.", "Our own script averages the atoms' charges, and gives any maximum of the density on a bond between two like atoms of a non-metal or metalloid to those atoms.", "Electrons between the atoms, as in an electride, count as an atom's unless the density has a maximum there.", "The values leave out spin–orbit coupling."], "structure": {"cell": {"a": 4.184, "c": 10.26}, "sites": [["Sr", "2g", 0, 0.5, 0.2554], ["Ir", "1a", 0, 0, 0], ["Pt", "1b", 0.5, 0.5, 0], ["Pt", "2g", 0, 0.5, 0.6244], ["Si", "1c", 0.5, 0.5, 0.5], ["Si", "1d", 0, 0, 0.5], ["Si", "2g", 0, 0.5, 0.8709]], "relaxed_in": "r²SCAN", "starting_structure": "a calculated one from the Alexandria database"}, "values": {"mean_charges_e": {"Sr": 1.39, "Ir": -1.17, "Pt": -1.63, "Si": 0.82}, "charges_of_unlike_sites_e": {"Pt1": -1.17, "Pt2": -1.85, "Si1": 0.91, "Si2": 0.9, "Si3": 0.73}, "mean_basin_volumes_Å3": {"Sr": 16.4, "Ir": 22.7, "Pt": 24.3, "Si": 12.8}}, "ground_state": {"method": "r²SCAN", "program": "our DFT code", "energy_above_hull_meV_per_atom": 30, "magnetic_order": "none"}, "run_times": {"this_property": ["Our DFT code, r²SCAN single point with Bader charges (10 atoms, 486 k-points): 34 s on 4 vCPUs (AMD EPYC)."]}}